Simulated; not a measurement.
{"formula": "SrZnSb2", "space_group": "Pnma", "property": "Seebeck coefficient against doping and temperature", "of": {"carriers": "electrons"}, "method": {"name": "Boltzmann equation at a constant relaxation time, on r²SCAN's bands with spin–orbit coupling and without rVV10", "program": "The DFT code and BoltzTraP2 26.3.1", "known_error": "In our tests on six undoped semimetals at 300 K, it had the wrong sign in four, and missed the measured coefficients by 9 to 177 μV/K. In later tests with the DFT code on ScAs and WSi₂, whose bands overlap by over 1 eV, it had the right signs, and missed their small coefficients by up to 7 μV/K. Our only test on a doped crystal whose bands overlap by over 0.1 eV in r²SCAN was Cu₃SbSe₄, which is really a semiconductor, and there it missed measured coefficients by up to 340 μV/K. Our checks add no k-points between the lines that a note describes, so a value can occasionally be off by several times what they show, above all where many bands cross near an edge, as in a supercell."}, "notes": ["Each mass is that of one parabolic band with as many electrons and the same conductivity or Seebeck coefficient. Those are of the electrons alone, and count the undoped crystal's own among them.", "While one sign of carrier conducts, the coefficient depends on how the relaxation time changes with energy, and not on its length. The second set of values has scattering in proportion to the density of states, which in doped crystals missed measurements by more, nearly always falling short, and sometimes had the wrong sign. Among undoped semimetals it had the measured sign in CoSi, NbP, NbAs, TaAs and ScAs, but on r²SCAN's bands not in Fe₂VAl.", "Doping only moves the Fermi level in the static crystal's bands, which is crude at 10²¹ per cm³. Phonon drag and polarons are left out, and whether the crystal can be so doped or so heated isn't calculated."], "caution": "Some of these results are doubtful; see the notes after them.", "values": {"net_doping_per_cm3": [1e+18, 1e+19, 1e+20, 1e+21], "seebeck_coefficient_microvolt_per_K": {"300 K": [46, 35, -76, -25], "600 K": [-8, -17, -98, -54], "900 K": [-47, -51, -92, -80]}, "seebeck_coefficient_with_scattering_by_density_of_states_microvolt_per_K": {"300 K": [-5, -11, -62, -20], "600 K": [-49, -52, -76, -38], "900 K": [-70, -72, -84, -51]}, "seebeck_coefficient_by_axis_microvolt_per_K": {"a": {"300 K": [-28, -33, -48, 47], "600 K": [-40, -42, -46, 64], "900 K": [-38, -38, -36, 61]}, "b": {"300 K": [74, 63, -112, -26], "600 K": [-22, -34, -137, -53], "900 K": [-65, -70, -115, -78]}, "c": {"300 K": [76, 66, -70, -32], "600 K": [29, 21, -71, -66], "900 K": [-22, -27, -76, -97]}}, "conductivity_over_relaxation_time_1e18_per_ohm_m_s": {"300 K": [7.8, 7.6, 9.1, 120], "600 K": [15, 15, 17, 120], "900 K": [26, 26, 29, 120]}, "conductivity_over_relaxation_time_by_axis_1e18_per_ohm_m_s": {"a": {"300 K": [6.6, 6.8, 10, 11], "600 K": [8.9, 9.0, 11, 11], "900 K": [10, 10, 11, 10]}, "b": {"300 K": [8.6, 8.1, 8.9, 230], "600 K": [20, 20, 25, 230], "900 K": [41, 41, 48, 220]}, "c": {"300 K": [8.1, 7.7, 8.2, 120], "600 K": [15, 15, 16, 120], "900 K": [26, 26, 28, 120]}}, "undoped_seebeck_coefficient_microvolt_per_K": {"300 K": 47, "600 K": -7, "900 K": -46}, "undoped_seebeck_coefficient_with_scattering_by_density_of_states_microvolt_per_K": {"300 K": -4, "600 K": -48, "900 K": -70}, "undoped_seebeck_coefficient_by_axis_microvolt_per_K": {"a": {"300 K": -27, "600 K": -40, "900 K": -38}, "b": {"300 K": 75, "600 K": -21, "900 K": -64}, "c": {"300 K": 77, "600 K": 30, "900 K": -22}}, "undoped_conductivity_over_relaxation_time_1e18_per_ohm_m_s": {"300 K": 7.8, "600 K": 15, "900 K": 26}, "undoped_conductivity_over_relaxation_time_by_axis_1e18_per_ohm_m_s": {"a": {"300 K": 6.6, "600 K": 8.9, "900 K": 10}, "b": {"300 K": 8.6, "600 K": 20, "900 K": 41}, "c": {"300 K": 8.2, "600 K": 15, "900 K": 26}}, "undoped_carriers_of_each_sign_per_cm3": {"300 K": 3.8e+19, "600 K": 7.8e+19, "900 K": 1.4e+20}, "fermi_level_above_the_conduction_band_bottom_eV": {"300 K": [0.1, 0.1, 0.16, 0.45], "600 K": [0.11, 0.12, 0.16, 0.45], "900 K": [0.13, 0.13, 0.17, 0.44]}, "conductivity_mass_in_electron_masses": {"300 K": [0.37, 0.37, 0.36, 0.23], "600 K": [0.3, 0.3, 0.28, 0.23], "900 K": [0.25, 0.25, 0.25, 0.24]}, "seebeck_mass_in_electron_masses": {"300 K": [0.69, 0.71, 0.94, 0.84], "600 K": [1.1, 1.1, 1.2, 0.91], "900 K": [1.1, 1.1, 1.1, 0.95]}, "highest_power_factor_over_relaxation_time_1e10_W_per_m_K2_s": {"300 K": 30, "600 K": 59, "900 K": 85}, "doping_at_that_power_factor_per_cm3": {"300 K": 3e+20, "600 K": 4e+20, "900 K": 6e+20}, "seebeck_coefficient_at_that_power_factor_microvolt_per_K": {"300 K": -94, "600 K": -111, "900 K": -109}, "with_a_coefficient_of_at_least_100_microvolt_per_K": {"highest_power_factor_over_relaxation_time_1e10_W_per_m_K2_s": {"300 K": 29}, "doping_at_that_power_factor_per_cm3": {"300 K": 3e+20}, "seebeck_coefficient_at_that_power_factor_microvolt_per_K": {"300 K": -100}}, "overlap_of_these_bands_eV": 0.15}, "structure": {"cell": {"a": 22.764, "b": 4.381, "c": 4.428}, "sites": [["Sr", "4c", 0.1162, 0.25, 0.2267], ["Zn", "4c", 0.2501, 0.25, 0.7261], ["Sb", "4c", 0.0013, 0.25, 0.7181], ["Sb", "4c", 0.3223, 0.25, 0.2265]], "relaxed_in": "r²SCAN+rVV10", "starting_structure": "a measured one from the Crystallography Open Database"}, "ground_state": {"method": "r²SCAN+rVV10", "program": "dft", "energy_above_hull_meV_per_atom": 0, "magnetic_order": "none"}, "notes_on_the_results": {"notes": ["The undoped crystal's own electrons and holes change the coefficient by 10 μV/K or more up to 10²⁰ per cm³ at 300 K, up to 10²⁰ at 600 K and up to 10²⁰ at 900 K, and the second set's often at heavier doping and lower temperature too. Those values, of which some even have their sign reversed, hang on the overlap, and on giving electrons and holes the same relaxation time. r²SCAN can close a real gap.", "The bands have an overlap of 0.15 eV, against an overlap of 0.14 eV without spin–orbit coupling. A narrow gap or an overlap can change much with the method, and these results with it.", "The sums count the calculated bands' states within 1.2 eV of the band edges, with BoltzTraP2's limit on the Fermi function's argument (fd._FD_XMAX) set to 60. For the second set, our script finds the mean squared velocity at each energy in bins of 0.005 meV, on up to eight randomly shifted k-meshes.", "BoltzTraP2 interpolated the bands from 2,202 k-points that symmetry leaves distinct, and misses further points near the edges by about 1 meV. The crystal's lattice planes lie up to 22.8 Å apart, so each k-point near a band edge was put on a line of 16 across the zone, at right angles to those planes. As a check, the sums were repeated with lines of half as many, and with a Fourier series that is smoother from one line to the next, and on a coarser mesh of the interpolated bands, each time with other random shifts. That changes the given tables of Seebeck coefficients and conductivities by 5% or less, with a coefficient's size taken as at least 86 μV/K and at most 500.", "If the real crystal has a gap, even HSE06 may leave it too narrow or closed, since the structure was relaxed without one, which can move the bonds that set it.", "The undoped values hang on the overlap, and the coefficient above all on the assumption that electrons and holes have the same relaxation time. At 300 K the two sets disagree even in its sign, so the bands alone don't settle it.", "The values without an axis are for grains of all orientations side by side. It can conduct under 5% as well along a as it does at best, so the coefficient there is of little use, and a few carriers of the other sign can set it.", "The highest power factor is sought among the dopings of 10¹⁷ to 10²¹ per cm³ that give the coefficient the carriers' own sign, and leave the Fermi level within 0.5 eV of the overlap. At 300 K its coefficient is under 100 μV/K in size, so the carriers' own conduction of heat would leave a poor thermoelectric.", "The remaining notes are on the crystal's structure and ground state.", "The ground state's bands, in r²SCAN+rVV10, touch or overlap only slightly, and that functional can close a real gap."]}, "run_times": {"this_property": ["r²SCAN single point (16 atoms, 24 k-points): 13 s on 4 vCPUs (AMD EPYC).", "r²SCAN single point (16 atoms, 252 k-points): 18 s on 16 vCPUs (AMD EPYC).", "r²SCAN single point with band energies, 3 runs (16 atoms, 98 k-points): from 12 s (bands at 17 k-points) to 31 s (bands at 129 k-points) on 16 vCPUs (AMD EPYC), summing to 59 s.", "r²SCAN+SOC single point with band energies, 6 runs (16 atoms, 128 k-points): from 55 s (bands at 32 k-points) to 2.1 min (bands at 133 k-points) on 16 vCPUs, summing to 11 min.", "r²SCAN+SOC single point with band energies, 9 runs (16 atoms, 128 k-points): from 2.2 min (bands at 175 k-points) to 7.7 min (bands at 176 k-points) on 16 vCPUs (Intel Xeon), summing to 42 min.", "BoltzTraP2, band interpolation and Boltzmann transport (16 atoms, 13 bands, 2,202 irreducible k-points): 2.4 min on 16 vCPUs (AMD EPYC).", "BoltzTraP2, band interpolation and Boltzmann transport, 3 runs (16 atoms, 13 bands): from 24 s (1,182 irreducible k-points) to 3.1 min (2,202 irreducible k-points) on 4 vCPUs (AMD EPYC), summing to 6.1 min.", "Together these used 15 vCPU-hours."]}}